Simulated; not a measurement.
{"formula": "Rb3Ta2BS11", "space_group": "Cc", "property": "electric field gradients and quadrupole couplings", "method": {"name": "r²SCAN+rVV10", "program": "dft", "known_error": "In our tests on 74 crystals, 83 quadrupole couplings of various elements lay typically 10% from the measured ones, and within 25% four times in five, though small ones can be far off."}, "notes": ["The gradients are for atoms at rest. Vzz is the tensor's principal value of largest size. A coupling is the size of eQVzz/h, for the isotope's tabulated quadrupole moment Q (Stone, IAEA, INDC(NDS)-0833, 2021). A site's number counts its element's sites in the structure's order.", "Spin–orbit coupling is left out, which can move the gradients at and beside Ta. In our tests it moved some heavy elements' by next to nothing, and Bi's in Bi₂Se₃ by over half.", "The remaining notes are on the crystal's structure and ground state.", "The gap in r²SCAN+rVV10 is typically 20 to 30% too narrow, by our tests."], "caution": "Some of these results are doubtful; see the notes after them.", "structure": {"cell": {"a": 14.204, "b": 12.931, "c": 9.592, "beta": 98.87}, "sites": [["Rb", "4a", 0, 0.0643, 0], ["Rb", "4a", 0.1261, 0.4068, 0.742], ["Rb", "4a", 0.2679, 0.0775, 0.6877], ["Ta", "4a", 0.1935, 0.2319, 0.2675], ["Ta", "4a", 0.3871, 0.2922, 0.094], ["B", "4a", 0.4773, 0.1825, 0.9072], ["S", "4a", 0.0355, 0.1615, 0.6832], ["S", "4a", 0.0943, 0.2972, 0.0574], ["S", "4a", 0.0971, 0.3575, 0.3924], ["S", "4a", 0.1311, 0.0861, 0.3322], ["S", "4a", 0.2064, 0.203, 0.0169], ["S", "4a", 0.2995, 0.4069, 0.2332], ["S", "4a", 0.299, 0.4506, 0.0252], ["S", "4a", 0.3216, 0.2619, 0.4692], ["S", "4a", 0.3652, 0.175, 0.3082], ["S", "4a", 0.4091, 0.2947, 0.8394], ["S", "4a", 0.4141, 0.1059, 0.0278]], "relaxed_in": "r²SCAN+rVV10", "starting_structure": "a guess, made by putting other elements into another crystal's structure, and relaxing or resizing it with learned potentials"}, "values": {"sites": {"Rb1": {"Vzz_1e21_V_per_m2": 1.56, "asymmetry": 0.94, "isotope": "87Rb", "quadrupole_coupling_size_MHz": 5.02, "highest_NQR_line_MHz": 2.86}, "Rb2": {"Vzz_1e21_V_per_m2": -3.85, "asymmetry": 0.59, "isotope": "87Rb", "quadrupole_coupling_size_MHz": 12.4, "highest_NQR_line_MHz": 6.56}, "Rb3": {"Vzz_1e21_V_per_m2": -3.22, "asymmetry": 0.67, "isotope": "87Rb", "quadrupole_coupling_size_MHz": 10.4, "highest_NQR_line_MHz": 5.57}, "Ta1": {"Vzz_1e21_V_per_m2": -9.84, "asymmetry": 0.2, "isotope": "181Ta", "quadrupole_coupling_size_MHz": 754, "highest_NQR_line_MHz": 161}, "Ta2": {"Vzz_1e21_V_per_m2": 9.29, "asymmetry": 0.44, "isotope": "181Ta", "quadrupole_coupling_size_MHz": 712, "highest_NQR_line_MHz": 149}, "B": {"Vzz_1e21_V_per_m2": 2.24, "asymmetry": 0.27, "Vzz_axis": "at 87° to its shortest bond (to S)", "isotope": "11B", "quadrupole_coupling_size_MHz": 2.2, "highest_NQR_line_MHz": 1.11}, "S1": {"Vzz_1e21_V_per_m2": -2.93, "asymmetry": 0.74, "isotope": "33S", "quadrupole_coupling_size_MHz": 4.92, "highest_NQR_line_MHz": 2.67}, "S2": {"Vzz_1e21_V_per_m2": 24.3, "asymmetry": 0.48, "isotope": "33S", "quadrupole_coupling_size_MHz": 40.8, "highest_NQR_line_MHz": 21.2}, "S3": {"Vzz_1e21_V_per_m2": 9.61, "asymmetry": 0.23, "isotope": "33S", "quadrupole_coupling_size_MHz": 16.1, "highest_NQR_line_MHz": 8.14}, "S4": {"Vzz_1e21_V_per_m2": -4.67, "asymmetry": 0.16, "isotope": "33S", "quadrupole_coupling_size_MHz": 7.84, "highest_NQR_line_MHz": 3.94}, "S5": {"Vzz_1e21_V_per_m2": 21.2, "asymmetry": 0.41, "isotope": "33S", "quadrupole_coupling_size_MHz": 35.5, "highest_NQR_line_MHz": 18.2}, "S6": {"Vzz_1e21_V_per_m2": 21.1, "asymmetry": 0.43, "isotope": "33S", "quadrupole_coupling_size_MHz": 35.4, "highest_NQR_line_MHz": 18.2}, "S7": {"Vzz_1e21_V_per_m2": 22.1, "asymmetry": 0.64, "isotope": "33S", "quadrupole_coupling_size_MHz": 37.2, "highest_NQR_line_MHz": 19.8}, "S8": {"Vzz_1e21_V_per_m2": 24.1, "asymmetry": 0.5, "isotope": "33S", "quadrupole_coupling_size_MHz": 40.5, "highest_NQR_line_MHz": 21.1}, "S9": {"Vzz_1e21_V_per_m2": 20.4, "asymmetry": 0.21, "isotope": "33S", "quadrupole_coupling_size_MHz": 34.2, "highest_NQR_line_MHz": 17.2}, "S10": {"Vzz_1e21_V_per_m2": -10.1, "asymmetry": 0.29, "isotope": "33S", "quadrupole_coupling_size_MHz": 16.9, "highest_NQR_line_MHz": 8.56}, "S11": {"Vzz_1e21_V_per_m2": -9.89, "asymmetry": 0.38, "isotope": "33S", "quadrupole_coupling_size_MHz": 16.6, "highest_NQR_line_MHz": 8.49}}}, "ground_state": {"method": "r²SCAN+rVV10", "program": "dft", "energy_above_hull_meV_per_atom": 1, "magnetic_order": "none"}, "notes_on_the_results": {"notes": ["By Löwdin's projections, B's p orbital along the axis of Vzz holds 0.66 electrons, and the two across it 0.82 each on average. These counts move charge from anions to cations, so they compare only between sites with like neighbours, and to about 0.03 electron. In our tests an imbalance of under 0.2 electron followed the gradient poorly.", "Where the asymmetry is near 1, Vzz's sign and axis say little."]}, "run_times": {"this_property": ["r²SCAN+rVV10 single point with electric field gradients (34 atoms, 48 k-points): 41 s on 16 vCPUs (Intel Xeon).", "r²SCAN+rVV10 single point (34 atoms, 48 k-points): 86 s on 16 vCPUs (Intel Xeon).", "Together these used 34 vCPU-minutes."]}}